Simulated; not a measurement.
{"formula": "FeCm3O6", "space_group": "Cmc2_1", "property": "relaxed structure and formation energy", "method": {"name": "r²SCAN+U (U = 2.5 eV on Fe)", "program": "dft", "known_error": "On oxides and halides with a U in our tests, it missed measured formation enthalpies by 0.03 eV per atom and volumes by 1% on average."}, "notes": ["DFT took every step of the relaxation. No distortion of lower symmetry was looked for, except any that an order of spins or orbitals brings, so the crystal may be unstable against one.", "The values with spin–orbit coupling rest on a further run, with no atom moved and the spins started along c. All the others leave it out. With Pa to Cm we haven't tested the coupling's effect on the formation energy against measurement, and it can differ much between functionals and between programs.", "The hull is built from a list of measured and predicted phases of these elements, in the same method. Most of those were relaxed by a learned potential and then loosely by DFT, which in a few left the potential's cell as it was.", "The energies of the metals with a U, and of O₂, F₂ and Cl₂, each have a shift that is fitted to measured formation enthalpies.", "The density takes Cm's mass number as 247.", "A label such as Cm1 counts that element's sites, in the structure's order.", "Our list of phases has no other structure of this formula, so none was compared.", "Nearly all the compounds of Cm from which the hull is built are copies of like elements' compounds, so a missing competing phase is likelier than usual.", "Curium has no stable isotope, so this crystal is radioactive.", "Its gap is called direct or indirect in the zone of the magnetic cell, which is twice as large as the crystal's primitive cell and folds its bands.", "In our tests on oxides, the gap in r²SCAN with a U missed measured ones by 0.5 eV on average, and was about as often too wide as too narrow.", "With spin–orbit coupling a gap in r²SCAN+U is usually too narrow, so it needn't be nearer the real one than the gap without.", "r²SCAN+U can choose the wrong magnetic order, or give one to a crystal that really has none."], "caution": "Some of these results are doubtful; see the notes after them.", "values": {"formation_energy_eV_per_atom": -3.152, "energy_above_hull_meV_per_atom": 1, "band_gap_eV": 2.33, "gap_is_direct": true, "least_direct_gap_eV": 2.33, "density_g_per_cm3": 10.19, "volume_Å3_per_atom": 14.55, "magnetic_order": "antiferromagnetic", "kind_of_order_is_decided_in_this_method": true, "net_moment_μB_per_formula_unit": 0.0, "formation_energy_with_spin_orbit_eV_per_atom": -3.133, "band_gap_with_spin_orbit_eV": 2.02, "dimensions_of_bonding": 3, "is_polar": true, "nearest_neighbours_Å": {"Fe–O": 1.88, "Cm–O": 2.29}, "neighbours": {"Fe": "4 O (1 at 1.88, 2 at 1.90 and 1 at 1.91 Å) [FeO₄ tetrahedron, angles 98 to 123°]", "Cm1 and Cm2": "7 O at 2.29 to 2.64 Å", "O1": "1 Fe at 1.91 Å and 4 Cm (2 at 2.61 and 2 at 2.64 Å)", "O2 and O3": "1 Fe at 1.88 to 1.90 Å and 3 Cm at 2.34 to 2.52 Å", "O4": "4 Cm at 2.29 to 2.36 Å"}, "shortest_distances_of_other_pairs_Å": {"Fe–Cm": 3.29, "Cm–Cm": 3.5}, "lowest_mixture_of_other_formulas": [{"formula": "Cm2O3", "space_group": "Ia-3", "share_of_atoms": 0.5, "formation_energy_eV_per_atom": -3.588, "structure_is_by_analogy": true}, {"formula": "FeCmO3", "space_group": "Pnma", "share_of_atoms": 0.5, "formation_energy_eV_per_atom": -2.718, "structure_is_by_analogy": true}], "energy_above_that_mixture_meV_per_atom": 1}, "structure": {"cell": {"a": 9.129, "b": 11.439, "c": 5.575}, "sites": [["Fe", "4a", 0, 0.1925, 0], ["Cm", "4a", 0, 0.396, 0.423], ["Cm", "8b", 0.1917, 0.1059, 0.4678], ["O", "4a", 0, 0.0405, 0.1409], ["O", "4a", 0, 0.2164, 0.6656], ["O", "8b", 0.1569, 0.262, 0.1722], ["O", "8b", 0.1598, 0.4857, 0.6966]], "relaxed_in": "r²SCAN+U (U = 2.5 eV on Fe)", "before_relaxation": {"source": "a guess, made by putting other elements into another crystal's structure, with its cell estimated from like compounds, by learned potentials and a fit to DFT's volumes", "space_group": "Cmc2_1", "cell": {"a": 9.112, "b": 11.421, "c": 5.584}, "sites": [["Fe", "4a", 0, 0.1919, 0], ["Cm", "4a", 0, 0.3973, 0.4226], ["Cm", "8b", 0.1932, 0.1061, 0.4692], ["O", "4a", 0, 0.0399, 0.1454], ["O", "4a", 0, 0.2161, 0.6628], ["O", "8b", 0.156, 0.2628, 0.1753], ["O", "8b", 0.1603, 0.4852, 0.6967]]}}, "notes_on_the_results": {"notes": ["Through its 4 O, Fe shares edges with 3 Cm, and corners with 7 Cm. Through its 7 O, Cm1 shares edges with 1 Fe and 8 Cm, and corners with 1 Fe and 2 Cm. Through its 7 O, Cm2 shares a face with 1 Cm, edges with 1 Fe and 5 Cm, and corners with 3 Fe and 5 Cm.", "The formation energy is relative to Fe's fitted energy, antiferromagnetic distorted double hcp Cm and O₂'s fitted energy.", "The relaxed crystal is itself among the listed phases, one built by analogy with a form of Sm₃FeO₆.", "Occupations of the d shells' natural orbitals, out of 1 for each spin, with U = 2.5 eV on Fe: Fe, majority 1.00 × 2, 0.99 × 3 and minority 0.24 × 2, 0.21, 0.13 × 2.", "Its band edges weren't searched for again with spin–orbit coupling, so its gap with that may be too wide."]}, "run_times": {"relaxation_and_ground_state": ["r²SCAN+U single point, 27 runs (20 atoms, spin-polarised): from 35 s to 2.2 min (both of those: 36 k-points, light settings) on 4 vCPUs, summing to 34 min.", "r²SCAN+U single point, 36 runs (spin-polarised): from 16 s (20 atoms, 36 k-points, light settings) to 2.8 min (20 atoms, 128 k-points) on 16 vCPUs, summing to 30 min.", "r²SCAN+U relaxation, 4 runs (spin-polarised): from 3.4 min (20 atoms, 36 k-points, 7 steps) to 6.1 min (40 atoms, 16 k-points, 7 steps) on 16 vCPUs (Intel Xeon), summing to 18 min.", "r²SCAN+U single point with band energies, 3 runs (40 atoms, spin-polarised): from 65 s (12 k-points, bands at 13 k-points) to 4.9 min (64 k-points, bands at 42 k-points) on 16 vCPUs, summing to 8.3 min.", "r²SCAN+U+SOC single point with band energies (40 atoms, 12 k-points, bands at 13 k-points): 15 min on 16 vCPUs (Intel Xeon).", "Together these used 21 vCPU-hours."]}}